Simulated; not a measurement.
{"material": "NiSb on CdSe(0001)", "family": "semiconductors under one contact", "design": {"semiconductor": "CdSe", "face": "(0001)", "contact": "NiSb"}, "name": "NiSb on CdSe(0001)", "semiconductor": "CdSe", "semiconductor_face": "(0001)", "contact": "NiSb", "contact_structure": "NiAs type", "contact_space_group": "P6_3/mmc", "spin": "none, so any magnetic order is left out", "terminating_element": null, "segregated_element": null, "method": "Periodic cells of alternating semiconductor and contact, each with two interfaces and its own orientation of the contact, which takes the strain. The learned potential PET-MAD chose each cell's endings and arrangement. Our DFT code then relaxed all but the semiconductor's middle in r²SCAN (PAW, 480 eV). A barrier joins r²SCAN's Fermi level to the bulk's HSE06 band edges through the electrostatic potential in that middle, with spin–orbit coupling in the valence edge. It is the named face's, and the interface energy is the mean of that face's and the opposite one's. The interface energy is against the bulk semiconductor and the strained contact, whose strain energy is the learned potential's, at the chemical potentials given, which are in the middle of any range that is left free, and against the pure element for any added atoms. That with no reservoir has each cell at the potentials that favour it least, of those that the two crystals allow. A relaxation has settled once its forces are under 0.12 eV/Å and the next step promises under 0.03 eV, or once they are under 0.35 eV/Å and two steps have gained under 0.03 eV.", "check_against_measurements": {"summary": "The calculated electron barriers were compared with 84 published values, for cleanly laid metals and a few silicides on 16 semiconductors, and their difference between two semiconductors under one contact was 0.42 eV off (root mean square), or 0.38 eV without two partly finished cases. Diamond, SiC, GaN and ZnO were then set aside, as their barriers had been 0.6 to 1.2 eV off in separate checks of changing the contact, and on the other eleven it was 0.30 eV off, against 0.58 eV for predicting none, with barriers that were 0.16 eV too low on average, and nearly 0.4 eV on ZnS, ZnTe and CdTe. The difference between two contacts on one III–V crystal was worse than predicting none, and so was that between two nitrides or other such compounds on Si or Ge. On Ge, counting a later comparison, six of the seven contacts that were calculated under 0.35 eV measure 0.49 to 0.60. The ordered alloys, InAs, GaSb, AlSb, AlP, BP, BAs, BeTe, CdSe, the polar faces of CdS, compound contacts on any of these but Si and Ge, hole barriers, interface energies and the effect of changing the face are unchecked.", "properties": {"electron barrier": {"bar": "missed, with an error in a change of 0.42 eV, against a bar of 0.40 and 1.50 for predicting no change, once two partly finished cases are counted", "least_change_taken_as_resolved": "0.45 eV"}}, "failed": {"a barrier's change between two contacts on one III–V crystal": "an error in a change of 0.22 eV, against a bar of 0.40 and 0.17 for predicting no change", "a barrier's change between two nitrides or other such compounds on Si or Ge": "an error in a change of 0.36 eV, against a bar of 0.40 and 0.26 for predicting no change"}}, "notes": ["on this polar face the barrier is rough, as the potential's slope in the semiconductor's middle is followed in a straight line to the face", "every interface is clean and at 0 K; the search lets the outer 3 to 4 Å of each crystal mix, which for a reactive metal can take up most or all of the contact, as that may be only 11 Å thick", "the search is short and can miss the lowest arrangement, and the barriers have no image lowering or band bending", "the k-mesh is shifted to leave out the zone's centre, so states at a band's very edge aren't sampled; a negative barrier means that the Fermi level lies in the band, and its size is rough", "VASP supplied the band edges' small steps from the k-mesh to the true extrema, and the spin–orbit shift", "the search could add or remove outer atoms, so the element that meets the contact needn't be the one that usually ends this face"], "caution": "Some of these results are doubtful; see the notes after them.", "electron_barrier_eV": 0.29, "hole_barrier_eV": 1.12, "hse06_band_gap_eV": 1.41, "interface_energy_J_per_m2": 0.74, "interface_energy_with_no_reservoir_J_per_m2": 1.08, "values_are": "means over the cells", "cells_without_a_result": 0, "barrier_standard_error_eV": 0.08, "barrier_standard_error_is": "from these cells' scatter", "chemical_potentials_against_the_elements_eV": {"Cd": -0.76, "Se": -0.76, "Ni": -0.25, "Sb": -0.25}, "cells": [{"contact_face": "(10-11)", "contact_strains_percent": [2.4, -0.9], "area_angstrom2": 98.1, "formula": "Cd48Ni36Sb40Se48", "electron_barrier_eV": 0.33, "hole_barrier_eV": 1.09, "interface_energy_J_per_m2": 0.77, "rough_electron_barrier_at_the_opposite_face_eV": 0.15, "k_mesh": [4, 2, 1], "largest_force_eV_per_angstrom": 0.045, "relaxation_settled": true, "thickest_mixed_layer_angstrom": 0.0, "contact_atoms": 76, "contact_atoms_over_3.6_angstrom_from_the_semiconductors": 56, "structure_from_the_learned_potential": {"lattice_angstrom": [[-8.692, 0.0, 0.0], [2.173, -11.292, 0.0], [-0.419, 4.198, 42.404]], "species": ["Sb", "Sb", "Sb", "Sb", "Ni", "Ni", "Ni", "Ni", "Sb", "Sb", "Sb", "Sb", "Ni", "Ni", "Ni", "Ni", "Ni", "Sb", "Sb", "Sb", "Sb", "Ni", "Sb", "Ni", "Ni", "Sb", "Sb", "Sb", "Se", "Se", "Se", "Se", "Se", "Se", "Cd", "Cd", "Cd", "Cd", "Cd", "Cd", "Se", "Se", "Se", "Se", "Se", "Se", "Cd", "Cd", "Cd", "Cd", "Cd", "Cd", "Se", "Se", "Se", "Se", "Se", "Se", "Cd", "Cd", "Cd", "Cd", "Cd", "Cd", "Se", "Se", "Se", "Se", "Se", "Se", "Cd", "Cd", "Cd", "Cd", "Cd", "Cd", "Se", "Se", "Se", "Se", "Se", "Se", "Cd", "Cd", "Cd", "Cd", "Cd", "Cd", "Se", "Se", "Se", "Se", "Se", "Se", "Cd", "Cd", "Cd", "Cd", "Cd", "Cd", "Se", "Se", "Se", "Se", "Se", "Se", "Cd", "Cd", "Cd", "Cd", "Cd", "Cd", "Se", "Se", "Se", "Se", "Se", "Se", "Cd", "Cd", "Cd", "Cd", "Cd", "Cd", "Sb", "Sb", "Sb", "Sb", "Sb", "Ni", "Sb", "Sb", "Ni", "Sb", "Ni", "Ni", "Ni", "Ni", "Ni", "Ni", "Sb", "Sb", "Sb", "Sb", "Ni", "Ni", "Ni", "Ni", "Sb", "Sb", "Sb", "Sb", "Ni", "Ni", "Ni", "Ni", "Sb", "Sb", "Sb", "Sb", "Ni", "Ni", "Ni", "Ni", "Sb", "Sb", "Sb", "Sb", "Ni", "Ni", "Ni", "Ni"], "cartesian_positions_angstrom": [[-4.511, -3.609, -18.603], [-1.759, -6.49, -18.586], [-7.174, -0.861, -18.509], [0.985, -9.35, -18.518], [0.894, -6.734, -18.405], [-1.833, -3.886, -18.351], [-5.088, -9.552, -18.346], [-4.544, -1.051, -18.315], [-5.19, -6.968, -18.27], [-2.501, -9.797, -17.991], [0.768, -4.184, -17.972], [-1.933, -1.33, -17.942], [-3.5, -5.316, -17.06], [-0.723, -8.173, -16.956], [-6.129, -2.535, -16.786], [2.086, -11.016, -16.766], [-4.991, -6.95, -15.826], [1.168, -6.725, -15.867], [-1.742, -3.813, -15.814], [-4.366, -0.884, -15.77], [-4.845, -9.422, -15.756], [-2.303, -9.629, -15.419], [-2.445, -6.986, -15.396], [-1.825, -1.231, -15.362], [0.793, -4.237, -15.355], [0.291, -9.901, -15.325], [-5.219, -4.485, -15.319], [-7.901, -1.64, -15.238], [0.189, -4.897, -13.02], [-2.162, -8.911, -12.977], [-2.089, -1.235, -12.938], [-6.489, -8.824, -12.88], [-6.627, -1.211, -12.766], [-4.324, -4.926, -12.711], [0.046, -7.494, -12.126], [-1.998, -3.726, -12.027], [-4.331, -7.584, -12.008], [-4.297, -0.072, -11.977], [2.107, -11.201, -11.77], [-6.514, -3.689, -11.753], [-0.025, -7.501, -9.422], [-2.151, -3.763, -9.365], [-4.342, -0.005, -9.326], [-4.325, -7.526, -9.334], [-0.028, 0.03, -9.167], [-6.511, -3.759, -9.157], [-6.546, -8.696, -8.424], [-0.027, -5.045, -8.404], [-2.152, -8.77, -8.419], [-4.293, -5.035, -8.412], [-6.513, -1.217, -8.395], [-2.201, -1.287, -8.397], [-6.519, -8.782, -5.757], [0.0, -5.018, -5.757], [-2.173, -8.782, -5.757], [-4.346, -5.018, -5.757], [-6.519, -1.255, -5.757], [-2.173, -1.255, -5.757], [-4.346, -7.528, -4.877], [-6.519, -3.764, -4.877], [0.0, -7.528, -4.877], [-2.173, -3.764, -4.877], [-4.346, 0.0, -4.877], [0.0, 0.0, -4.877], [-4.346, -7.528, -2.212], [-6.519, -3.764, -2.212], [0.0, -7.528, -2.212], [-2.173, -3.764, -2.212], [-4.346, 0.0, -2.212], [0.0, 0.0, -2.212], [-6.519, -8.782, -1.332], [0.0, -5.018, -1.332], [-2.173, -8.782, -1.332], [-4.346, -5.018, -1.332], [-6.519, -1.255, -1.332], [-2.173, -1.255, -1.332], [-6.519, -8.782, 1.332], [0.0, -5.018, 1.332], [-2.173, -8.782, 1.332], [-4.346, -5.018, 1.332], [-6.519, -1.255, 1.332], [-2.173, -1.255, 1.332], [-4.346, -7.528, 2.212], [-6.519, -3.764, 2.212], [0.0, -7.528, 2.212], [-2.173, -3.764, 2.212], [-4.346, 0.0, 2.212], [0.0, 0.0, 2.212], [-4.346, -7.528, 4.877], [-6.519, -3.764, 4.877], [0.0, -7.528, 4.877], [-2.173, -3.764, 4.877], [-4.346, 0.0, 4.877], [0.0, 0.0, 4.877], [-6.519, -8.782, 5.757], [0.0, -5.018, 5.757], [-2.173, -8.782, 5.757], [-4.346, -5.018, 5.757], [-6.519, -1.255, 5.757], [-2.173, -1.255, 5.757], [-6.489, -8.772, 8.42], [0.012, -5.032, 8.433], [-2.119, -8.807, 8.427], [-4.324, -4.999, 8.39], [-6.516, -1.219, 8.401], [-2.167, -1.237, 8.454], [-6.497, -3.732, 9.212], [-6.499, -11.272, 9.318], [-4.289, -7.518, 9.217], [-2.159, -3.762, 9.293], [-4.358, -0.012, 9.377], [0.037, -7.542, 9.333], [-6.462, -3.645, 11.866], [-4.267, -7.37, 11.866], [-4.492, 0.017, 12.05], [2.208, -11.207, 12.002], [-2.199, -3.806, 11.97], [0.074, -7.571, 12.025], [-2.222, -1.208, 12.612], [-2.207, -8.645, 12.937], [0.079, -4.999, 12.643], [-6.351, -8.703, 12.926], [-4.43, -4.912, 13.076], [-6.671, -1.308, 13.22], [-7.629, -4.638, 15.333], [-1.599, -1.763, 15.377], [-5.012, -7.545, 15.351], [-2.22, -10.299, 15.442], [-5.209, -2.477, 15.732], [-5.075, -5.012, 15.692], [-5.842, -10.87, 15.828], [-2.539, -5.279, 15.788], [-7.732, -2.098, 15.72], [0.109, -8.047, 15.846], [-2.435, -7.797, 15.721], [0.32, -10.552, 15.834], [-0.784, -3.645, 16.941], [-3.454, -0.854, 17.012], [-6.789, -6.465, 16.983], [-4.043, -9.3, 17.04], [-4.981, -4.876, 18.198], [-7.716, -2.042, 18.216], [-2.264, -7.69, 18.221], [0.427, -10.51, 18.285], [-5.11, -2.293, 18.35], [-5.651, -10.757, 18.431], [-2.369, -5.125, 18.411], [0.344, -7.935, 18.456], [-5.725, -8.15, 18.626], [0.257, -5.329, 18.606], [-2.456, -2.549, 18.623], [-3.0, -11.002, 18.636], [-6.686, -3.77, 19.839], [-3.987, -6.593, 19.851], [-0.719, -0.951, 19.861], [-1.265, -9.397, 19.888], [-2.206, -5.02, 21.004], [0.501, -7.826, 21.042], [-4.936, -2.163, 20.951], [-5.504, -10.623, 21.006], [0.389, -5.251, 21.228], [-5.579, -8.065, 21.273], [-2.339, -2.42, 21.211], [-2.875, -10.878, 21.228], [0.294, -2.671, 21.463], [-5.674, -5.486, 21.482], [-0.231, -11.114, 21.508], [-2.945, -8.274, 21.515], [-3.896, -3.91, 22.602], [-1.158, -6.702, 22.707], [-6.661, -1.036, 22.596], [1.535, -9.518, 22.713]]}, "structure_relaxed_in_r2scan": {"lattice_angstrom": [[-8.692, 0.0, 0.0], [2.173, -11.292, 0.0], [-0.453, 4.187, 42.427]], "species": ["Sb", "Sb", "Sb", "Sb", "Ni", "Ni", "Ni", "Ni", "Sb", "Sb", "Sb", "Sb", "Ni", "Ni", "Ni", "Ni", "Ni", "Sb", "Sb", "Sb", "Sb", "Ni", "Sb", "Ni", "Ni", "Sb", "Sb", "Sb", "Se", "Se", "Se", "Se", "Se", "Se", "Cd", "Cd", "Cd", "Cd", "Cd", "Cd", "Se", "Se", "Se", "Se", "Se", "Se", "Cd", "Cd", "Cd", "Cd", "Cd", "Cd", "Se", "Se", "Se", "Se", "Se", "Se", "Cd", "Cd", "Cd", "Cd", "Cd", "Cd", "Se", "Se", "Se", "Se", "Se", "Se", "Cd", "Cd", "Cd", "Cd", "Cd", "Cd", "Se", "Se", "Se", "Se", "Se", "Se", "Cd", "Cd", "Cd", "Cd", "Cd", "Cd", "Se", "Se", "Se", "Se", "Se", "Se", "Cd", "Cd", "Cd", "Cd", "Cd", "Cd", "Se", "Se", "Se", "Se", "Se", "Se", "Cd", "Cd", "Cd", "Cd", "Cd", "Cd", "Se", "Se", "Se", "Se", "Se", "Se", "Cd", "Cd", "Cd", "Cd", "Cd", "Cd", "Sb", "Sb", "Sb", "Sb", "Sb", "Ni", "Sb", "Sb", "Ni", "Sb", "Ni", "Ni", "Ni", "Ni", "Ni", "Ni", "Sb", "Sb", "Sb", "Sb", "Ni", "Ni", "Ni", "Ni", "Sb", "Sb", "Sb", "Sb", "Ni", "Ni", "Ni", "Ni", "Sb", "Sb", "Sb", "Sb", "Ni", "Ni", "Ni", "Ni", "Sb", "Sb", "Sb", "Sb", "Ni", "Ni", "Ni", "Ni"], "cartesian_positions_angstrom": [[-4.5, -3.626, -18.599], [-1.74, -6.498, -18.594], [-7.176, -0.863, -18.512], [0.996, -9.352, -18.523], [0.915, -6.749, -18.417], [-1.82, -3.898, -18.358], [-5.063, -9.553, -18.379], [-4.546, -1.057, -18.335], [-5.177, -6.977, -18.272], [-2.484, -9.797, -18.026], [0.781, -4.189, -18.004], [-1.936, -1.338, -17.973], [-3.485, -5.335, -17.063], [-0.715, -8.181, -16.957], [-6.153, -2.566, -16.83], [2.045, -11.032, -16.834], [-5.006, -6.966, -15.835], [1.159, -6.73, -15.856], [-1.744, -3.81, -15.804], [-4.403, -0.912, -15.76], [-4.884, -9.456, -15.758], [-2.307, -9.638, -15.48], [-2.458, -7.008, -15.409], [-1.825, -1.244, -15.408], [0.841, -4.213, -15.411], [0.285, -9.92, -15.328], [-5.193, -4.479, -15.331], [-7.901, -1.608, -15.251], [0.2, -4.886, -13.04], [-2.183, -8.903, -12.97], [-2.094, -1.222, -12.95], [-6.519, -8.778, -12.756], [-6.64, -1.206, -12.71], [-4.315, -4.926, -12.671], [-0.007, -7.468, -12.116], [-1.995, -3.72, -12.054], [-4.328, -7.563, -11.996], [-4.304, -0.073, -11.987], [2.093, -11.19, -11.762], [-6.517, -3.688, -11.754], [-0.037, -7.492, -9.402], [-2.141, -3.757, -9.37], [-4.336, -0.004, -9.32], [-4.322, -7.528, -9.312], [-0.03, 0.032, -9.144], [-6.506, -3.762, -9.144], [-6.551, -8.692, -8.437], [-0.027, -5.036, -8.408], [-2.152, -8.774, -8.425], [-4.281, -5.031, -8.426], [-6.51, -1.216, -8.407], [-2.201, -1.286, -8.403], [-6.519, -8.782, -5.757], [0.0, -5.018, -5.757], [-2.173, -8.782, -5.757], [-4.346, -5.018, -5.757], [-6.519, -1.255, -5.757], [-2.173, -1.255, -5.757], [-4.346, -7.528, -4.877], [-6.519, -3.764, -4.877], [0.0, -7.528, -4.877], [-2.173, -3.764, -4.877], [-4.346, 0.0, -4.877], [0.0, 0.0, -4.877], [-4.346, -7.528, -2.212], [-6.519, -3.764, -2.212], [0.0, -7.528, -2.212], [-2.173, -3.764, -2.212], [-4.346, 0.0, -2.212], [0.0, 0.0, -2.212], [-6.519, -8.782, -1.332], [0.0, -5.018, -1.332], [-2.173, -8.782, -1.332], [-4.346, -5.018, -1.332], [-6.519, -1.255, -1.332], [-2.173, -1.255, -1.332], [-6.519, -8.782, 1.332], [0.0, -5.018, 1.332], [-2.173, -8.782, 1.332], [-4.346, -5.018, 1.332], [-6.519, -1.255, 1.332], [-2.173, -1.255, 1.332], [-4.346, -7.528, 2.212], [-6.519, -3.764, 2.212], [0.0, -7.528, 2.212], [-2.173, -3.764, 2.212], [-4.346, 0.0, 2.212], [0.0, 0.0, 2.212], [-4.346, -7.528, 4.877], [-6.519, -3.764, 4.877], [0.0, -7.528, 4.877], [-2.173, -3.764, 4.877], [-4.346, 0.0, 4.877], [0.0, 0.0, 4.877], [-6.519, -8.782, 5.757], [0.0, -5.018, 5.757], [-2.173, -8.782, 5.757], [-4.346, -5.018, 5.757], [-6.519, -1.255, 5.757], [-2.173, -1.255, 5.757], [-6.492, -8.767, 8.411], [0.006, -5.029, 8.423], [-2.115, -8.811, 8.416], [-4.322, -4.996, 8.381], [-6.52, -1.217, 8.394], [-2.169, -1.236, 8.447], [-6.499, -3.736, 9.207], [-6.501, -11.268, 9.319], [-4.285, -7.518, 9.203], [-2.162, -3.76, 9.307], [-4.363, -0.016, 9.375], [0.034, -7.536, 9.336], [-6.462, -3.641, 11.84], [-4.26, -7.364, 11.836], [-4.489, 0.039, 12.039], [2.21, -11.2, 11.984], [-2.206, -3.787, 11.97], [0.072, -7.553, 12.012], [-2.221, -1.186, 12.614], [-2.211, -8.622, 12.965], [0.072, -4.973, 12.653], [-6.344, -8.681, 12.907], [-4.453, -4.922, 13.082], [-6.661, -1.308, 13.196], [-7.614, -4.643, 15.354], [-1.576, -1.755, 15.396], [-4.99, -7.523, 15.366], [-2.195, -10.275, 15.485], [-5.176, -2.456, 15.71], [-5.041, -4.99, 15.715], [-5.813, -10.846, 15.802], [-2.491, -5.242, 15.772], [-7.701, -2.091, 15.73], [0.147, -8.015, 15.835], [-2.413, -7.769, 15.737], [0.344, -10.536, 15.84], [-0.767, -3.641, 16.953], [-3.461, -0.863, 17.003], [-6.777, -6.473, 16.988], [-4.04, -9.296, 17.049], [-4.987, -4.884, 18.21], [-7.717, -2.043, 18.215], [-2.28, -7.697, 18.229], [0.411, -10.518, 18.283], [-5.126, -2.302, 18.348], [-5.665, -10.766, 18.432], [-2.378, -5.137, 18.414], [0.331, -7.943, 18.47], [-5.737, -8.159, 18.628], [0.246, -5.344, 18.603], [-2.475, -2.565, 18.609], [-3.021, -11.014, 18.639], [-6.712, -3.781, 19.855], [-4.01, -6.596, 19.875], [-0.746, -0.964, 19.874], [-1.288, -9.412, 19.899], [-2.222, -5.038, 21.013], [0.477, -7.844, 21.051], [-4.959, -2.178, 20.956], [-5.522, -10.637, 21.001], [0.376, -5.263, 21.247], [-5.594, -8.078, 21.292], [-2.354, -2.431, 21.217], [-2.888, -10.886, 21.252], [0.274, -2.679, 21.472], [-5.694, -5.495, 21.493], [-0.251, -11.117, 21.519], [-2.958, -8.279, 21.52], [-3.9, -3.918, 22.606], [-1.18, -6.715, 22.722], [-6.679, -1.048, 22.602], [1.518, -9.534, 22.719]]}}, {"contact_face": "(0001)", "contact_strains_percent": [-4.2, -4.2], "area_angstrom2": 49.1, "formula": "Cd21Ni21Sb20Se25", "electron_barrier_eV": 0.13, "hole_barrier_eV": 1.28, "interface_energy_J_per_m2": 0.61, "rough_electron_barrier_at_the_opposite_face_eV": 0.49, "k_mesh": [4, 4, 1], "largest_force_eV_per_angstrom": 0.054, "relaxation_settled": true, "thickest_mixed_layer_angstrom": 0.0, "contact_atoms": 41, "contact_atoms_over_3.6_angstrom_from_the_semiconductors": 28, "structure_from_the_learned_potential": {"lattice_angstrom": [[0.0, 7.528, 0.0], [-6.519, -3.764, 0.0], [-2.172, -4.515, 40.78]], "species": ["Ni", "Ni", "Ni", "Ni", "Sb", "Sb", "Sb", "Sb", "Ni", "Se", "Se", "Se", "Cd", "Cd", "Cd", "Se", "Se", "Se", "Cd", "Cd", "Cd", "Se", "Se", "Se", "Cd", "Cd", "Cd", "Se", "Se", "Se", "Cd", "Cd", "Cd", "Se", "Se", "Se", "Cd", "Cd", "Cd", "Se", "Se", "Se", "Cd", "Cd", "Cd", "Se", "Se", "Se", "Cd", "Cd", "Cd", "Se", "Se", "Se", "Se", "Ni", "Ni", "Ni", "Ni", "Sb", "Sb", "Sb", "Sb", "Ni", "Ni", "Ni", "Ni", "Sb", "Sb", "Sb", "Sb", "Ni", "Ni", "Ni", "Ni", "Sb", "Sb", "Sb", "Sb", "Ni", "Ni", "Ni", "Ni", "Sb", "Sb", "Sb", "Sb"], "cartesian_positions_angstrom": [[-0.009, 2.518, -17.232], [0.003, 6.284, -17.103], [-3.27, 4.389, -17.104], [-3.276, 0.645, -17.103], [-2.181, -1.245, -15.846], [-5.423, 4.378, -15.809], [-5.431, 0.662, -15.808], [-2.209, 2.514, -15.806], [-0.007, 2.517, -14.758], [-4.348, 2.518, -13.066], [-2.176, -1.244, -12.978], [-0.003, 2.518, -12.492], [-4.27, 0.122, -11.959], [-6.463, 3.647, -11.957], [-2.313, 3.786, -11.96], [-4.329, 0.016, -9.301], [-6.521, 3.75, -9.3], [-2.192, 3.783, -9.301], [-6.52, -1.247, -8.442], [-2.174, 6.28, -8.404], [-4.346, 2.516, -8.406], [-6.519, -1.255, -5.757], [-2.173, 6.273, -5.757], [-4.346, 2.509, -5.757], [-4.346, 0.0, -4.877], [0.0, 0.0, -4.877], [-2.173, 3.764, -4.877], [-4.346, 0.0, -2.212], [0.0, 0.0, -2.212], [-2.173, 3.764, -2.212], [-6.519, -1.255, -1.332], [-2.173, 6.273, -1.332], [-4.346, 2.509, -1.332], [-6.519, -1.255, 1.332], [-2.173, 6.273, 1.332], [-4.346, 2.509, 1.332], [-4.346, 0.0, 2.212], [0.0, 0.0, 2.212], [-2.173, 3.764, 2.212], [-4.346, 0.0, 4.877], [0.0, 0.0, 4.877], [-2.173, 3.764, 4.877], [-6.519, -1.255, 5.757], [-2.173, 6.273, 5.757], [-4.346, 2.509, 5.757], [-6.514, -1.244, 8.437], [-2.126, 6.273, 8.422], [-4.385, 2.512, 8.427], [-4.312, -0.002, 9.237], [-2.196, 3.764, 9.252], [-6.513, 3.769, 9.436], [-0.025, 5.562, 11.808], [-3.186, 3.668, 11.839], [-3.331, -0.098, 11.839], [-0.03, 1.69, 11.862], [-5.47, -0.119, 12.913], [-2.175, 5.558, 12.918], [-5.42, 3.63, 12.934], [-2.189, 1.757, 12.93], [-4.362, 1.756, 14.282], [-1.101, 3.655, 14.272], [-1.085, -0.114, 14.279], [-4.357, -1.997, 14.278], [-5.436, -0.117, 15.62], [-2.182, 1.772, 15.623], [-2.182, 5.524, 15.625], [-5.448, 3.649, 15.628], [-3.262, -0.117, 16.958], [-6.528, -1.991, 16.957], [-3.274, 3.649, 16.96], [-6.53, 1.763, 16.96], [-5.436, -0.116, 18.29], [-2.179, 1.768, 18.288], [-5.446, 3.652, 18.289], [-2.181, 5.528, 18.299], [-4.354, 1.768, 19.622], [-1.092, 3.647, 19.632], [-4.356, -1.998, 19.632], [-1.096, -0.115, 19.631], [-5.436, -0.109, 20.967], [-2.187, 1.768, 20.967], [-5.438, 3.643, 20.967], [-2.18, 5.53, 20.97], [-3.271, -0.104, 22.323], [-6.527, -1.996, 22.298], [-3.275, 3.64, 22.324], [-6.516, 1.766, 22.324]]}, "structure_relaxed_in_r2scan": {"lattice_angstrom": [[0.0, 7.528, 0.0], [-6.519, -3.764, 0.0], [-2.17, -4.519, 40.826]], "species": ["Ni", "Ni", "Ni", "Ni", "Sb", "Sb", "Sb", "Sb", "Ni", "Se", "Se", "Se", "Cd", "Cd", "Cd", "Se", "Se", "Se", "Cd", "Cd", "Cd", "Se", "Se", "Se", "Cd", "Cd", "Cd", "Se", "Se", "Se", "Cd", "Cd", "Cd", "Se", "Se", "Se", "Cd", "Cd", "Cd", "Se", "Se", "Se", "Cd", "Cd", "Cd", "Se", "Se", "Se", "Cd", "Cd", "Cd", "Se", "Se", "Se", "Se", "Ni", "Ni", "Ni", "Ni", "Sb", "Sb", "Sb", "Sb", "Ni", "Ni", "Ni", "Ni", "Sb", "Sb", "Sb", "Sb", "Ni", "Ni", "Ni", "Ni", "Sb", "Sb", "Sb", "Sb", "Ni", "Ni", "Ni", "Ni", "Sb", "Sb", "Sb", "Sb"], "cartesian_positions_angstrom": [[-0.006, 2.525, -17.26], [0.001, 6.297, -17.199], [-3.283, 4.373, -17.192], [-3.27, 0.655, -17.2], [-2.193, -1.254, -15.902], [-5.424, 4.387, -15.83], [-5.423, 0.685, -15.816], [-2.203, 2.517, -15.831], [0.0, 2.536, -14.782], [-4.353, 2.506, -13.013], [-2.182, -1.254, -12.924], [-0.005, 2.513, -12.511], [-4.271, 0.093, -11.94], [-6.485, 3.65, -11.951], [-2.298, 3.788, -11.95], [-4.334, 0.012, -9.274], [-6.52, 3.751, -9.281], [-2.191, 3.775, -9.28], [-6.524, -1.251, -8.442], [-2.175, 6.277, -8.413], [-4.35, 2.515, -8.409], [-6.519, -1.255, -5.757], [-2.173, 6.273, -5.757], [-4.346, 2.509, -5.757], [-4.346, 0.0, -4.877], [0.0, 0.0, -4.877], [-2.173, 3.764, -4.877], [-4.346, 0.0, -2.212], [0.0, 0.0, -2.212], [-2.173, 3.764, -2.212], [-6.519, -1.255, -1.332], [-2.173, 6.273, -1.332], [-4.346, 2.509, -1.332], [-6.519, -1.255, 1.332], [-2.173, 6.273, 1.332], [-4.346, 2.509, 1.332], [-4.346, 0.0, 2.212], [0.0, 0.0, 2.212], [-2.173, 3.764, 2.212], [-4.346, 0.0, 4.877], [0.0, 0.0, 4.877], [-2.173, 3.764, 4.877], [-6.519, -1.255, 5.757], [-2.173, 6.273, 5.757], [-4.346, 2.509, 5.757], [-6.519, -1.24, 8.427], [-2.131, 6.288, 8.414], [-4.394, 2.531, 8.423], [-4.325, 0.016, 9.257], [-2.187, 3.775, 9.271], [-6.527, 3.771, 9.476], [-0.03, 5.553, 11.813], [-3.172, 3.664, 11.845], [-3.337, -0.099, 11.843], [-0.009, 1.662, 11.862], [-5.477, -0.131, 12.947], [-2.183, 5.554, 12.954], [-5.41, 3.604, 12.968], [-2.181, 1.74, 12.951], [-4.349, 1.743, 14.273], [-1.111, 3.652, 14.262], [-1.073, -0.117, 14.273], [-4.356, -2.0, 14.27], [-5.445, -0.132, 15.611], [-2.18, 1.761, 15.613], [-2.186, 5.516, 15.613], [-5.44, 3.641, 15.618], [-3.266, -0.131, 16.942], [-6.532, -2.01, 16.952], [-3.272, 3.638, 16.948], [-6.534, 1.754, 16.941], [-5.433, -0.116, 18.271], [-2.18, 1.762, 18.279], [-5.444, 3.644, 18.281], [-2.178, 5.525, 18.289], [-4.346, 1.774, 19.608], [-1.083, 3.654, 19.622], [-4.349, -1.988, 19.622], [-1.092, -0.115, 19.631], [-5.422, -0.092, 20.925], [-2.187, 1.779, 20.928], [-5.426, 3.648, 20.928], [-2.174, 5.535, 20.962], [-3.276, -0.102, 22.366], [-6.524, -1.995, 22.293], [-3.269, 3.644, 22.344], [-6.507, 1.761, 22.366]]}}, {"contact_face": "(10-10)", "contact_strains_percent": [6.1, -4.2], "area_angstrom2": 81.8, "formula": "Cd35Ni29Sb27Se40", "electron_barrier_eV": 0.42, "hole_barrier_eV": 1.0, "interface_energy_J_per_m2": 0.83, "rough_electron_barrier_at_the_opposite_face_eV": 0.38, "depth_of_the_deepest_atom_whose_bonding_differs_from_the_bulks_angstrom": 3.5, "k_mesh": [4, 4, 1], "largest_force_eV_per_angstrom": 0.061, "relaxation_settled": true, "thickest_mixed_layer_angstrom": 0.3, "contact_atoms": 56, "contact_atoms_over_3.6_angstrom_from_the_semiconductors": 36, "structure_from_the_learned_potential": {"lattice_angstrom": [[0.0, 7.528, 0.0], [-10.865, -3.764, 0.0], [-0.966, 1.077, 38.419]], "species": ["Sb", "Sb", "Sb", "Sb", "Sb", "Sb", "Sb", "Sb", "Ni", "Ni", "Ni", "Ni", "Se", "Se", "Se", "Se", "Se", "Cd", "Cd", "Cd", "Cd", "Cd", "Se", "Se", "Se", "Se", "Se", "Cd", "Cd", "Cd", "Cd", "Cd", "Se", "Se", "Se", "Se", "Se", "Cd", "Cd", "Cd", "Cd", "Cd", "Se", "Se", "Se", "Se", "Se", "Cd", "Cd", "Cd", "Cd", "Cd", "Se", "Se", "Se", "Se", "Se", "Cd", "Cd", "Cd", "Cd", "Cd", "Se", "Se", "Se", "Se", "Se", "Cd", "Cd", "Cd", "Cd", "Cd", "Se", "Se", "Se", "Se", "Se", "Cd", "Cd", "Cd", "Cd", "Cd", "Se", "Se", "Se", "Se", "Ni", "Sb", "Sb", "Sb", "Se", "Ni", "Ni", "Ni", "Ni", "Ni", "Ni", "Ni", "Ni", "Sb", "Sb", "Sb", "Sb", "Sb", "Sb", "Sb", "Sb", "Ni", "Ni", "Ni", "Ni", "Ni", "Ni", "Ni", "Ni", "Sb", "Sb", "Sb", "Sb", "Sb", "Sb", "Sb", "Sb", "Ni", "Ni", "Ni", "Ni", "Ni", "Ni", "Ni", "Ni"], "cartesian_positions_angstrom": [[-4.679, 2.582, -17.027], [-10.027, 2.586, -16.982], [-4.571, -1.185, -16.992], [-9.983, -1.183, -16.873], [-7.385, 4.473, -16.023], [-7.372, 0.673, -16.009], [-2.078, 4.389, -15.999], [-2.074, 0.75, -15.98], [-8.552, 2.572, -14.993], [-6.07, -1.197, -15.009], [-3.359, 2.575, -14.939], [-3.19, 6.331, -14.908], [-0.03, 2.549, -13.119], [-4.326, 2.524, -12.837], [-2.251, 6.258, -12.774], [-6.509, -1.21, -12.755], [-8.735, 2.52, -12.726], [-0.077, 0.166, -12.056], [-6.513, 3.787, -11.952], [-8.843, -0.075, -11.975], [-2.076, 3.7, -11.941], [-4.343, 0.053, -11.861], [-0.008, 0.011, -9.365], [-6.523, 3.761, -9.288], [-8.707, -0.004, -9.309], [-2.156, 3.77, -9.286], [-4.353, 0.016, -9.223], [-10.862, -1.272, -8.414], [-6.541, -1.256, -8.418], [-8.717, 2.512, -8.433], [-2.15, 6.286, -8.422], [-4.335, 2.54, -8.41], [-10.865, -1.255, -5.757], [-6.519, -1.255, -5.757], [-8.692, 2.509, -5.757], [-2.173, 6.273, -5.757], [-4.346, 2.509, -5.757], [-8.692, 0.0, -4.877], [-4.346, 0.0, -4.877], [-6.519, 3.764, -4.877], [0.0, 0.0, -4.877], [-2.173, 3.764, -4.877], [-8.692, 0.0, -2.212], [-4.346, 0.0, -2.212], [-6.519, 3.764, -2.212], [0.0, 0.0, -2.212], [-2.173, 3.764, -2.212], [-10.865, -1.255, -1.332], [-6.519, -1.255, -1.332], [-8.692, 2.509, -1.332], [-2.173, 6.273, -1.332], [-4.346, 2.509, -1.332], [-10.865, -1.255, 1.332], [-6.519, -1.255, 1.332], [-8.692, 2.509, 1.332], [-2.173, 6.273, 1.332], [-4.346, 2.509, 1.332], [-8.692, 0.0, 2.212], [-4.346, 0.0, 2.212], [-6.519, 3.764, 2.212], [0.0, 0.0, 2.212], [-2.173, 3.764, 2.212], [-8.692, 0.0, 4.877], [-4.346, 0.0, 4.877], [-6.519, 3.764, 4.877], [0.0, 0.0, 4.877], [-2.173, 3.764, 4.877], [-10.865, -1.255, 5.757], [-6.519, -1.255, 5.757], [-8.692, 2.509, 5.757], [-2.173, 6.273, 5.757], [-4.346, 2.509, 5.757], [-10.876, -1.232, 8.392], [-6.531, -1.318, 8.401], [-8.665, 2.556, 8.491], [-2.222, 6.279, 8.433], [-4.363, 2.439, 8.403], [-8.656, 0.007, 9.265], [-2.243, 3.756, 9.271], [-0.03, 7.519, 9.354], [-4.418, -0.046, 9.466], [-6.458, 3.707, 9.534], [-0.176, 5.285, 11.512], [-5.771, 1.717, 11.552], [-5.587, 5.504, 11.58], [-0.198, 2.058, 11.63], [-0.361, -0.106, 12.177], [-2.951, -0.098, 12.187], [-2.968, 3.656, 12.2], [-8.261, -0.092, 12.224], [-8.404, 3.679, 12.484], [-4.294, 1.778, 13.385], [-1.579, 5.475, 13.419], [-7.038, -2.042, 13.421], [-9.689, 1.782, 13.441], [-7.086, 1.86, 13.474], [-9.67, -2.018, 13.502], [-4.226, 5.537, 13.469], [-1.616, 1.816, 13.484], [-5.687, -0.102, 14.587], [-0.14, 3.655, 14.651], [-5.6, 3.661, 14.657], [-0.264, 7.407, 14.739], [-8.343, -1.986, 15.709], [-2.953, 1.777, 15.665], [-8.372, 1.777, 15.71], [-2.91, 5.538, 15.673], [-1.565, 3.657, 16.847], [-7.004, 3.659, 16.856], [-1.612, -0.107, 16.905], [-6.99, -0.102, 16.83], [-9.706, -0.104, 16.905], [-4.247, 3.657, 16.871], [-9.713, 3.659, 16.884], [-4.279, -0.104, 16.837], [-0.244, 1.78, 18.031], [-5.645, 1.78, 17.971], [-0.239, 5.536, 18.044], [-5.636, 5.539, 17.966], [-8.307, -0.104, 19.089], [-2.871, 3.658, 19.126], [-8.372, 3.658, 19.101], [-2.899, -0.105, 19.122], [-1.536, 5.531, 20.35], [-6.965, -2.009, 20.221], [-1.541, 1.786, 20.354], [-6.966, 1.797, 20.228], [-9.698, 1.736, 20.2], [-4.3, 5.529, 20.159], [-9.705, -1.943, 20.185], [-4.299, 1.789, 20.165]]}, "structure_relaxed_in_r2scan": {"lattice_angstrom": [[0.0, 7.528, 0.0], [-10.865, -3.764, 0.0], [-0.971, 1.076, 38.437]], "species": ["Sb", "Sb", "Sb", "Sb", "Sb", "Sb", "Sb", "Sb", "Ni", "Ni", "Ni", "Ni", "Se", "Se", "Se", "Se", "Se", "Cd", "Cd", "Cd", "Cd", "Cd", "Se", "Se", "Se", "Se", "Se", "Cd", "Cd", "Cd", "Cd", "Cd", "Se", "Se", "Se", "Se", "Se", "Cd", "Cd", "Cd", "Cd", "Cd", "Se", "Se", "Se", "Se", "Se", "Cd", "Cd", "Cd", "Cd", "Cd", "Se", "Se", "Se", "Se", "Se", "Cd", "Cd", "Cd", "Cd", "Cd", "Se", "Se", "Se", "Se", "Se", "Cd", "Cd", "Cd", "Cd", "Cd", "Se", "Se", "Se", "Se", "Se", "Cd", "Cd", "Cd", "Cd", "Cd", "Se", "Se", "Se", "Se", "Ni", "Sb", "Sb", "Sb", "Se", "Ni", "Ni", "Ni", "Ni", "Ni", "Ni", "Ni", "Ni", "Sb", "Sb", "Sb", "Sb", "Sb", "Sb", "Sb", "Sb", "Ni", "Ni", "Ni", "Ni", "Ni", "Ni", "Ni", "Ni", "Sb", "Sb", "Sb", "Sb", "Sb", "Sb", "Sb", "Sb", "Ni", "Ni", "Ni", "Ni", "Ni", "Ni", "Ni", "Ni"], "cartesian_positions_angstrom": [[-4.7, 2.585, -17.013], [-10.119, 2.576, -16.922], [-4.553, -1.188, -16.991], [-9.956, -1.181, -16.847], [-7.336, 4.471, -15.996], [-7.295, 0.694, -15.991], [-2.058, 4.399, -15.971], [-2.049, 0.749, -15.937], [-8.52, 2.568, -15.017], [-6.038, -1.196, -14.996], [-3.356, 2.58, -14.938], [-3.194, 6.332, -14.883], [-0.026, 2.545, -13.11], [-4.341, 2.52, -12.845], [-2.224, 6.255, -12.768], [-6.514, -1.218, -12.75], [-8.757, 2.514, -12.745], [-0.061, 0.167, -12.032], [-6.535, 3.766, -11.959], [-8.836, -0.067, -11.973], [-2.091, 3.684, -11.94], [-4.336, 0.045, -11.873], [-0.008, 0.008, -9.347], [-6.524, 3.758, -9.291], [-8.706, -0.006, -9.304], [-2.16, 3.767, -9.284], [-4.352, 0.011, -9.232], [-10.863, -1.271, -8.412], [-6.542, -1.259, -8.418], [-8.714, 2.509, -8.431], [-2.154, 6.283, -8.42], [-4.34, 2.536, -8.411], [-10.865, -1.255, -5.757], [-6.519, -1.255, -5.757], [-8.692, 2.509, -5.757], [-2.173, 6.273, -5.757], [-4.346, 2.509, -5.757], [-8.692, 0.0, -4.877], [-4.346, 0.0, -4.877], [-6.519, 3.764, -4.877], [0.0, 0.0, -4.877], [-2.173, 3.764, -4.877], [-8.692, 0.0, -2.212], [-4.346, 0.0, -2.212], [-6.519, 3.764, -2.212], [0.0, 0.0, -2.212], [-2.173, 3.764, -2.212], [-10.865, -1.255, -1.332], [-6.519, -1.255, -1.332], [-8.692, 2.509, -1.332], [-2.173, 6.273, -1.332], [-4.346, 2.509, -1.332], [-10.865, -1.255, 1.332], [-6.519, -1.255, 1.332], [-8.692, 2.509, 1.332], [-2.173, 6.273, 1.332], [-4.346, 2.509, 1.332], [-8.692, 0.0, 2.212], [-4.346, 0.0, 2.212], [-6.519, 3.764, 2.212], [0.0, 0.0, 2.212], [-2.173, 3.764, 2.212], [-8.692, 0.0, 4.877], [-4.346, 0.0, 4.877], [-6.519, 3.764, 4.877], [0.0, 0.0, 4.877], [-2.173, 3.764, 4.877], [-10.865, -1.255, 5.757], [-6.519, -1.255, 5.757], [-8.692, 2.509, 5.757], [-2.173, 6.273, 5.757], [-4.346, 2.509, 5.757], [-10.861, -1.243, 8.38], [-6.554, -1.325, 8.384], [-8.65, 2.57, 8.48], [-2.221, 6.296, 8.427], [-4.335, 2.458, 8.393], [-8.664, 0.028, 9.257], [-2.202, 3.77, 9.248], [-0.017, 7.507, 9.385], [-4.448, -0.04, 9.409], [-6.431, 3.709, 9.541], [-0.16, 5.28, 11.507], [-5.744, 1.721, 11.552], [-5.62, 5.537, 11.596], [-0.186, 2.047, 11.621], [-0.389, -0.11, 12.191], [-2.965, -0.103, 12.195], [-2.912, 3.656, 12.224], [-8.302, -0.103, 12.233], [-8.362, 3.671, 12.515], [-4.292, 1.79, 13.42], [-1.572, 5.508, 13.432], [-7.047, -2.054, 13.47], [-9.673, 1.784, 13.466], [-7.063, 1.837, 13.49], [-9.656, -2.015, 13.511], [-4.238, 5.514, 13.477], [-1.601, 1.785, 13.5], [-5.691, -0.112, 14.619], [-0.174, 3.656, 14.667], [-5.612, 3.654, 14.681], [-0.256, 7.407, 14.742], [-8.364, -1.98, 15.734], [-2.951, 1.767, 15.672], [-8.382, 1.769, 15.724], [-2.91, 5.54, 15.679], [-1.569, 3.651, 16.867], [-7.01, 3.655, 16.869], [-1.594, -0.11, 16.92], [-6.999, -0.1, 16.87], [-9.718, -0.103, 16.938], [-4.25, 3.656, 16.875], [-9.722, 3.654, 16.894], [-4.294, -0.113, 16.848], [-0.237, 1.775, 18.075], [-5.629, 1.783, 18.004], [-0.229, 5.533, 18.085], [-5.629, 5.527, 18.002], [-8.327, -0.106, 19.129], [-2.879, 3.656, 19.143], [-8.372, 3.653, 19.122], [-2.905, -0.11, 19.132], [-1.548, 5.526, 20.357], [-6.968, -2.004, 20.222], [-1.551, 1.786, 20.369], [-6.95, 1.793, 20.22], [-9.705, 1.75, 20.259], [-4.289, 5.523, 20.184], [-9.716, -1.972, 20.24], [-4.274, 1.785, 20.199]]}}], "notes_on_the_results": {"notes": ["in cells 2 and 3 the two interfaces together are rich in the semiconductor's anions, as the search could choose among a face's endings and add atoms; a real contact with fewer to draw on could have another barrier", "at electron barriers under 0.16 eV the Fermi level is inside r²SCAN's own conduction band, whose electrons may hold the barrier up", "the search could add or remove atoms at the chemical potentials given, as if from a reservoir, and the interface energy includes what that gained; had the two crystals been their only source, with pure elements left over, the same cells would give 1.08 J/m², or less if those elements reacted in turn", "the calculated gap is 0.2 to 0.4 eV narrower than the measured one"]}, "run_times": ["structure search with the learned potential PET-MAD, 3 runs (87 to 172 atoms): 580 to 1,475 s each on 16 vCPUs (AMD EPYC).", "r²SCAN relaxation in our DFT code (172 atoms): 256 s on 60 vCPUs (Intel Xeon).", "r²SCAN single point in our DFT code (172 atoms): 533 s on 60 vCPUs (AMD EPYC).", "r²SCAN relaxation in our DFT code, 2 runs (87 to 131 atoms): 239 to 263 s each on 16 vCPUs (AMD EPYC).", "r²SCAN single point in our DFT code (87 atoms): 358 s on 16 vCPUs (AMD EPYC).", "r²SCAN single point in our DFT code (131 atoms): 214 s on 60 vCPUs (AMD EPYC)."]}